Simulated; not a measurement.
{"title": "First ligand exchange, on hydroxylated bixbyite In₂O₃(111), with 3.4 bridging OH per nm²: Sn(OMe)₄ monomer binds at O–H and loses OMe as MeOH", "sort": "first ligand exchange", "process": "Steps of this sort occur in a precursor's half-cycle of atomic layer deposition. These molecules and this surface are one of many combinations that were calculated for comparison, and need not be a working process.", "equation": "O–H* + Sn(OMe)₄ → O–Sn(OMe)₃* + MeOH", "notation": "A star marks what is bound to the surface. OMe is methoxo. Sn(OMe)₄ arrives as a monomer. Such compounds can form dimers or chains, and the energies leave out what it takes to part those.", "surface": "hydroxylated bixbyite In₂O₃(111), with 3.4 bridging OH per nm²", "molecules": ["Sn(OMe)₄, tetramethoxotin", "MeOH, methanol"], "series": [{"series": "on several surfaces: Sn(OMe)₄ monomer binds at X–H and loses OMe as MeOH", "what_changes": "the surface", "here": "hydroxylated bixbyite In₂O₃(111), with 3.4 bridging OH per nm²"}, {"series": "on hydroxylated bixbyite In₂O₃(111), with 3.4 bridging OH per nm²: SnL₄ binds at O–H and loses L as HL", "what_changes": "the ligand L", "here": "OMe (monomer)"}], "method": {"slab": "The slab was cut from the bulk crystal, with 3 trilayers, of which the lowest is held. Water was split on it, at places that were sought with the learned potential PET-MAD and ranked in r²SCAN+rVV10. Its back has the same ending, which is held too. The cell has r²SCAN+rVV10's own lattice constants. For this record DFT relaxed all but the 49 held atoms of the slab's 138 (In₄₈H₁₂O₇₈), in a periodic cell of 14.32 by 14.32 Å at 120° (1.78 nm²) that is 27.5 Å high.", "dft": "Plane-wave PAW DFT in our DFT code, with a cutoff of 540 eV (around which the plane waves fade out), the Γ point alone, Gaussian smearing of 0.01 eV and a dipole correction. Each gas is one molecule in a box, at the same cutoff. Structures were converged on r²SCAN+rVV10's own forces, to 0.03 eV/Å unless a doubt says otherwise, by our optimiser, in which a learned potential only chooses the next point. Each energy is then a single point with a search for lower electronic states, magnetic ones included. The values in HSE06-D3(BJ), rev-vdW-DF2, RPBE and ωB97M-V are such single points on r²SCAN+rVV10's structures, and not those methods' own minima or saddles. RPBE has no dispersion term, so can put a state that dispersion binds, as it does a large adsorbed molecule, far too high.", "search": "Paths were searched with the potential PET-MAD (PET-MAD-S 1.6, learned from r²SCAN without spin), with D3(BJ) added. From 28 choices of reacting atoms it relaxed 224 poses with the bonds half made, tried to climb from 34 of them to saddles, and drove the bonds from 20 other starts, and found 31 paths, repeats included. The choices were of these sorts: at an OH bonded to two In, with that group's own hydrogen; at an OH bonded to three In, with that group's own hydrogen; at an OH bonded to three In, with the proton of a neighbour, an OH bonded to three In; at an OH bonded to three In, with the proton of a neighbour, an OH bonded to two In; at an OH bonded to two In, with the proton of a neighbour, an OH bonded to three In; at an O atom bonded to three In, with the proton of a neighbour, an OH bonded to two In; at an OH bonded to two In, with that group's own hydrogen, from a start that also touches an O atom bonded to four In; at an OH bonded to three In, with that group's own hydrogen, from a start that also touches an OH bonded to three In; and 2 more. A second learned potential made 192 further searches for saddles and relaxed 200 poses of the adsorbed gas. 9 of the lowest paths were then tried in DFT. The record gives one that runs downhill from the gas if there is one, and otherwise the lowest, preferring those without side reactions. Each saddle has a negative curvature in DFT, and was followed down on both sides. A lower path, or another reaction altogether, may exist. Any barrier between the gas and the path's start wasn't searched for in DFT.", "zero_point_terms": "They are harmonic, from the vibrations of 17 atoms at and around the reacting bonds, with all the others held. Each is for r²SCAN+rVV10's own states, and needn't suit a method whose value is between others. None is given for a value whose free molecule isn't wholly among those atoms.", "warnings": "The optimiser's points go through the program's interface for dynamics, which can warn of a trajectory's energy whenever the search jumps to an unrelated structure. A real change of electronic state at a given structure shows against its single point, and is then listed as a doubt."}, "known_errors": ["This sort of step missed our check against measurements. Against 4 measured apparent activation energies, of silanes with silica's OH and of water with Al–CH₃, with zero-point terms added, r²SCAN+rVV10 was off by 0.27 eV on average (31% of their mean size), and too low in 2. On the same structures the error was 0.26 eV (30%) in HSE06-D3(BJ), 0.28 eV (33%) in rev-vdW-DF2, 0.48 eV (56%) in RPBE. Of 5 differences over 0.3 eV between those cases, r²SCAN+rVV10 had the right sign in 3, and was off by 0.45 eV (55%) on average. One reference was measured in supercritical CO₂, and one is our slope through two measured rates. No barrier of a metal precursor, or on a nitride, was checked. As a rough test of energies, one molecule's ligand exchanges in r²SCAN+rVV10 released this share of a whole cycle's measured heat, which includes the film's condensation: 72% for Al₂O₃.", "In 97 random steps of this kind, searched with one potential, a second search with twice the tries found a path more than 0.1 eV lower, or one with no barrier, in 16, where barriers averaged 0.9 eV. Three slower ones hadn't ended, and neither search can find a mechanism that wasn't among its routes.", "On our structures, mostly of non-metals, VASP's single points repeated 133 of r²SCAN+rVV10's barriers to 0.008 eV on average (1% of their mean size), and 159 reaction energies to 0.012 eV (1%). A finer k-mesh moved such values by under 0.01 eV on average (under 1%), and by 0.17 eV at most.", "Energies are electronic ones, extrapolated to no smearing, with no zero-point, thermal or entropy terms and no spin–orbit coupling. They hold for this slab and coverage, and the slab's size wasn't varied for this case."], "doubts": ["Some of these results are doubtful; see the notes after them."], "reacting_bonds": {"site_and_mechanism": "at an OH bonded to two In, with that group's own hydrogen, from a start that also touches an O atom bonded to four In", "bonds_to_form": ["H138–O146", "Sn139–O130"], "bonds_to_break": ["O130–H138"], "pairs_that_the_search_drew_together": ["Sn139–O99"], "bonds_free_to_break_or_stay": ["Sn139–O146"]}, "outcome": "One saddle was found on the path. The path's largest rise is from the adsorbed complex to the products apart.", "values": [{"quantity": "barrier"}, {"quantity": "saddle's energy from the gas", "definition": "The energy of the saddle less that of the reactants apart. It's negative where the saddle lies below the gas's level.", "eV": {"r²SCAN+rVV10": -2.35, "HSE06-D3(BJ)": -2.18, "rev-vdW-DF2": -1.66, "RPBE": 0.42, "ωB97M-V": -2.33}, "agreement": "The slab's 4 methods with dispersion agree on the sign, and span 0.69 eV, or 29% of r²SCAN+rVV10's value. RPBE, without dispersion, has the opposite sign to r²SCAN+rVV10."}, {"quantity": "reverse barrier"}, {"quantity": "largest rise", "definition": "Each method's own largest rise from one state to a later one, between the reactants and the products, among the states that it calculated. In r²SCAN+rVV10 it's from the adsorbed complex to the products apart.", "eV": {"r²SCAN+rVV10": 1.83, "HSE06-D3(BJ)": 1.65, "rev-vdW-DF2": 1.54, "RPBE": 0.91, "ωB97M-V": 1.83}, "agreement": "The slab's 4 methods with dispersion span 0.29 eV, or 16% of r²SCAN+rVV10's value.", "zero_point_term_to_add_eV": {"r²SCAN+rVV10": -0.05}}, {"quantity": "adsorption energy", "definition": "The energy of the adsorbed complex less that of the reactants apart. It's negative where the gas binds. The value includes a change of the surface's own, in which In76–O99 and In109–O130 parted. Only places near the reacting sites were searched.", "eV": {"r²SCAN+rVV10": -3.61, "HSE06-D3(BJ)": -3.44, "rev-vdW-DF2": -2.74, "RPBE": -0.49, "ωB97M-V": -3.6}, "agreement": "The slab's 4 methods with dispersion agree on the sign, and span 0.87 eV, or 24% of r²SCAN+rVV10's value. RPBE, without dispersion, has the same sign as r²SCAN+rVV10."}, {"quantity": "reaction energy", "definition": "The energy of the products apart less that of the reactants apart. It's negative where the step releases energy. The surface after was relaxed from this path's end, and may not be in its lowest form.", "eV": {"r²SCAN+rVV10": -1.78, "HSE06-D3(BJ)": -1.8, "rev-vdW-DF2": -1.2, "RPBE": 0.28, "ωB97M-V": -1.78}, "agreement": "The slab's 4 methods with dispersion agree on the sign, and span 0.60 eV, or 34% of r²SCAN+rVV10's value. RPBE, without dispersion, has the opposite sign to r²SCAN+rVV10."}, {"quantity": "reaction energy to the lowest product found", "definition": "The same equation's energy, to the lowest product of a separate search over sites and conformers, which a learned potential proposed and DFT relaxed. No path to that product was calculated. This case's series take this value. Its route or site, before it relaxed: at an OH bonded to two In, with that group's own hydrogen. In it O130 is bonded to Sn139 and In115; Sn139 is bonded to O130, O146, O156, O151 and O124.", "eV": {"r²SCAN+rVV10": -1.88, "HSE06-D3(BJ)": -2.03, "rev-vdW-DF2": -1.45, "RPBE": -0.27, "ωB97M-V": -1.86}, "agreement": "The slab's 4 methods with dispersion agree on the sign, and span 0.58 eV, or 31% of r²SCAN+rVV10's value. RPBE, without dispersion, has the same sign as r²SCAN+rVV10."}, {"quantity": "reaction energy before anything leaves", "definition": "The energy of the path's end less that of the reactants apart.", "eV": {"r²SCAN+rVV10": -2.58, "HSE06-D3(BJ)": -2.41, "rev-vdW-DF2": -1.95, "RPBE": 0.12, "ωB97M-V": -2.55}, "agreement": "The slab's 4 methods with dispersion agree on the sign, and span 0.63 eV, or 24% of r²SCAN+rVV10's value. RPBE, without dispersion, has the opposite sign to r²SCAN+rVV10."}, {"quantity": "desorption energy of what leaves", "definition": "The energy of the products apart less that of the path's end. It includes the surface's relaxation afterwards, and no barrier to it was searched for.", "eV": {"r²SCAN+rVV10": 0.8, "HSE06-D3(BJ)": 0.62, "rev-vdW-DF2": 0.75, "RPBE": 0.15, "ωB97M-V": 0.77}, "agreement": "The slab's 4 methods with dispersion agree on the sign, and span 0.18 eV, or 23% of r²SCAN+rVV10's value. RPBE, without dispersion, has the same sign as r²SCAN+rVV10.", "zero_point_term_to_add_eV": {"r²SCAN+rVV10": -0.06}}], "notes": ["The first search's path had its top at -2.35 eV from the reactants apart in r²SCAN+rVV10, and a saddle at which none of the step's bonds was clearly changing. So the search was repeated from another seed. That gave a path whose saddles and end reach -3.23 eV, and whose last energy, with any further reactions, is -1.61 eV. It was less sound or not clearly better, so this record gives the first. The first's last energy is -1.78 eV.", "No rate is given, since the barrier or the vibrations that were calculated don't support one."], "states": {"about": "All of these are r²SCAN+rVV10's, unless a key names another method. An atom's number is its place in the cell, and a bonded neighbour is any atom within about 1.3 times the sum of the covalent radii, which at a saddle can be a mere contact. Energies count from the surface before the step, with any arriving gas far away. An imaginary wavenumber is from DFT's curvature along a direction that the optimiser's model gave, so its size is a lower limit. Stiff vibrations are the harmonic ones above 1300 cm⁻¹, of the atoms around the reacting bonds alone. A slab's gap and edges are those of the whole thin slab at its k-points, surface states and underside included, so they aren't the material's own. Where a molecule has no bound empty level, its LUMO is a state of its box. The dipole is the whole cell's, and is positive where its positive end is on top.", "in_order": [{"state": "the surface before the step", "is": "a minimum", "lengths_Å": {"O130–H138": 0.96}, "stiff_vibrations_per_cm": [3830], "bonded_neighbours_Å": {"O99": "In104 2.07, In102 2.21, In109 2.27, In76 2.37", "O130": "H138 0.96, In115 2.25, In109 2.29", "H138": "O130 0.96"}, "bader_charges_e": {"O99": -1.28, "O130": -1.25, "H138": 0.55}, "gap_eV": {"r²SCAN+rVV10": 1.77, "HSE06-D3(BJ)": 2.74}, "band_edges_from_the_vacuum_eV": {"r²SCAN+rVV10": {"highest_filled": -5.77, "lowest_empty": -4.0}, "HSE06-D3(BJ)": {"highest_filled": -6.43, "lowest_empty": -3.69}}, "dipole_e_Å": 0.02}, {"state": "the arriving gas", "is": "a molecule of SnC₄H₁₂O₄", "lengths_Å": {"Sn139–O146": 1.95}, "stiff_vibrations_per_cm": [1474, 1494, 1500, 2990, 3048, 3079], "bonded_neighbours_Å": {"Sn139": "O156 1.95, O141 1.95, O146 1.95, O151 1.95", "O146": "C145 1.43, Sn139 1.95"}, "bader_charges_e": {"Sn139": 2.44, "O146": -1.17}, "homo_lumo_gap_eV": {"r²SCAN+rVV10": 4.47, "HSE06-D3(BJ)": 5.69}}, {"state": "the adsorbed complex", "is": "a minimum off the path, the lowest that was found with the gas whole, which may lie at another site", "energy_eV": -3.61, "lengths_Å": {"Sn139–O146": 2.03, "Sn139–O99": 2.1, "O156–In109": 2.23}, "stiff_vibrations_per_cm": [1460, 1472, 1494, 3007, 3071, 3085, 3758], "bonded_neighbours_Å": {"O99": "Sn139 2.10, In104 2.16, In109 2.34, In102 2.49", "In109": "O118 2.09, O95 2.14, O122 2.15, O84 2.18, O156 2.23, O99 2.34", "Sn139": "O141 1.99, O146 2.03, O156 2.04, O151 2.09, O99 2.10, O130 2.22", "O146": "C145 1.43, Sn139 2.03, In104 2.23", "O156": "C155 1.43, Sn139 2.04, In109 2.23"}, "bader_charges_e": {"O99": -1.31, "In109": 1.96, "Sn139": 2.56, "O146": -1.22, "O156": -1.21, "sum over the atoms from the gas": -0.08}, "gap_eV": {"r²SCAN+rVV10": 1.77, "HSE06-D3(BJ)": 2.74}, "dipole_e_Å": -0.18, "other_bonds_since_the_reactants": "In102–O151, In104–O146 and In109–O156 formed, and In76–O99 and In109–O130 parted"}, {"state": "the path's start", "is": "a minimum", "energy_eV": -3.55, "lengths_Å": {"H138–O146": 2.36, "Sn139–O130": 2.22, "O130–H138": 0.97, "Sn139–O99": 2.1, "Sn139–O146": 2.05}, "other_bonds_since_the_reactants": "In102–O141, In104–O156 and In109–O146 formed, and In76–O99 and In109–O130 parted"}, {"state": "the saddle", "is": "a saddle", "energy_eV": -2.35, "lengths_Å": {"H138–O146": 0.97, "Sn139–O130": 2.0, "O130–H138": 2.09, "Sn139–O99": 2.15, "Sn139–O146": 2.31}, "angles_deg": {"O130–H138–O146": 105, "Sn139–O146–H138": 96, "H138–O130–Sn139": 79, "O146–Sn139–O130": 71}, "imaginary_wavenumber_per_cm": 36, "stiff_vibrations_per_cm": [1450, 1482, 1484, 3039, 3118, 3160, 3619], "bonded_neighbours_Å": {"O99": "Sn139 2.15, In104 2.19, In102 2.31, In109 2.35", "O130": "Sn139 2.00, In115 2.15", "H138": "O146 0.97", "Sn139": "O151 1.99, O130 2.00, O156 2.02, O141 2.07, O99 2.15, O146 2.31", "O146": "H138 0.97, C145 1.44, Sn139 2.31, In109 2.57"}, "bader_charges_e": {"O99": -1.31, "O130": -1.3, "H138": 0.62, "Sn139": 2.53, "O146": -1.19}, "gap_eV": {"r²SCAN+rVV10": 1.76, "HSE06-D3(BJ)": 2.73}, "dipole_e_Å": -0.01, "other_bonds_since_the_reactants": "In102–O141, In104–O156 and In109–O146 formed, and In76–O99 and In109–O130 parted"}, {"state": "the path's end", "is": "a minimum", "energy_eV": -2.58, "lengths_Å": {"H138–O146": 0.99, "Sn139–O130": 1.98, "O130–H138": 2.65, "Sn139–O99": 2.27, "Sn139–O146": 2.36}, "stiff_vibrations_per_cm": [1436, 1453, 1481, 1491, 3029, 3101, 3133, 3252], "bonded_neighbours_Å": {"O99": "In104 2.16, In102 2.24, In109 2.31, Sn139 2.27", "O130": "Sn139 1.98, In115 2.25, In109 2.33", "H138": "O146 0.99", "Sn139": "O130 1.98, O151 1.99, O156 2.04, O141 2.06, O99 2.27, O146 2.36", "O146": "H138 0.99, C145 1.43, Sn139 2.36"}, "bader_charges_e": {"O99": -1.31, "O130": -1.27, "H138": 0.62, "Sn139": 2.51, "O146": -1.19}, "gap_eV": {"r²SCAN+rVV10": 1.76, "HSE06-D3(BJ)": 2.72}, "dipole_e_Å": -0.13, "other_bonds_since_the_reactants": "In102–O141 and In104–O156 formed, and In76–O99 parted"}, {"state": "the surface after the step", "is": "a minimum", "lengths_Å": {"Sn139–O130": 1.93, "Sn139–O99": 2.22}, "bonded_neighbours_Å": {"O99": "In104 2.12, In102 2.22, In109 2.53, Sn139 2.22", "O130": "Sn139 1.93, In109 2.09", "Sn139": "O130 1.93, O151 1.98, O156 2.03, O141 2.06, O99 2.22"}, "bader_charges_e": {"O99": -1.32, "O130": -1.22, "Sn139": 2.45}, "gap_eV": {"r²SCAN+rVV10": 1.64, "HSE06-D3(BJ)": 2.71}, "band_edges_from_the_vacuum_eV": {"r²SCAN+rVV10": {"highest_filled": -6.06, "lowest_empty": -4.42}, "HSE06-D3(BJ)": {"highest_filled": -6.87, "lowest_empty": -4.15}}, "dipole_e_Å": -0.45, "other_bonds_since_the_reactants": "In102–O141 and In104–O156 formed, and In115–O130 parted"}, {"state": "the leaving gas", "is": "a molecule of CH₄O", "lengths_Å": {"H138–O146": 0.96}, "stiff_vibrations_per_cm": [1376, 1475, 1495, 1508, 2989, 3037, 3113, 3832], "bonded_neighbours_Å": {"H138": "O146 0.96", "O146": "H138 0.96, C145 1.42"}, "bader_charges_e": {"H138": 0.56, "O146": -1.11}, "homo_lumo_gap_eV": {"r²SCAN+rVV10": 6.43, "HSE06-D3(BJ)": 7.07}}]}, "structures": {"about": "Positions in Å of the reacting groups and the atoms that hold them, with the vacuum along +z. The slab is periodic in its plane, so two bonded atoms may be printed a cell apart. The minima and saddles are r²SCAN+rVV10's.", "the path's start": "O99 0.49 10.35 14.42; In102 -1.82 9.65 14.23; In104 2.16 9.01 14.06; In109 -0.07 12.65 14.28; In115 3.70 12.52 14.48; O130 2.62 11.55 16.20; H138 2.48 12.28 16.81; Sn139 0.71 10.47 16.51; C140 -2.04 9.55 17.50; O141 -1.16 9.55 16.39; H142 -1.54 9.96 18.38; H143 -2.35 8.53 17.73; H144 -2.93 10.16 17.28; C145 -0.93 12.93 17.29; O146 0.15 12.44 16.48; H147 -0.80 14.01 17.39; H148 -0.89 12.46 18.28; H149 -1.89 12.73 16.82; C150 1.62 11.25 19.21; O151 0.77 10.39 18.50; H152 2.69 11.00 19.07; H153 1.49 12.31 18.93; H154 1.39 11.16 20.28; C155 2.59 8.21 17.20; O156 1.70 8.72 16.22; H157 2.77 7.15 16.99; H158 2.13 8.30 18.19; H159 3.55 8.73 17.19", "the saddle": "O99 0.44 10.29 14.37; In102 -1.79 9.67 14.22; In104 2.17 8.99 14.05; In109 0.02 12.59 14.22; In115 3.58 12.51 14.60; O130 2.08 11.91 16.03; H138 0.58 13.04 16.93; Sn139 0.76 10.49 16.49; C140 -1.98 9.55 17.53; O141 -1.12 9.62 16.40; H142 -1.50 10.01 18.39; H143 -2.19 8.50 17.76; H144 -2.92 10.06 17.31; C145 -1.37 13.07 17.49; O146 -0.24 12.54 16.78; H147 -1.35 14.16 17.44; H148 -1.35 12.73 18.53; H149 -2.26 12.70 16.98; C150 1.75 11.19 19.17; O151 0.80 10.41 18.48; H152 2.78 10.96 18.88; H153 1.61 12.27 19.01; H154 1.64 10.99 20.24; C155 2.59 8.16 17.19; O156 1.74 8.74 16.20; H157 2.65 7.08 17.00; H158 2.15 8.33 18.18; H159 3.60 8.57 17.14", "the path's end": "O99 0.38 10.24 14.26; In102 -1.79 9.68 14.18; In104 2.13 8.99 14.07; In109 0.14 12.53 14.16; In115 3.59 12.54 14.54; O130 1.77 12.05 15.76; H138 -0.38 13.43 16.48; Sn139 0.59 10.63 16.48; C140 -1.39 8.53 17.26; O141 -1.22 9.64 16.38; H142 -0.52 8.40 17.90; H143 -1.55 7.61 16.68; H144 -2.26 8.69 17.89; C145 -1.80 12.63 17.66; O146 -0.50 12.64 17.06; H147 -1.97 13.58 18.18; H148 -1.81 11.81 18.37; H149 -2.57 12.49 16.89; C150 1.61 11.38 19.11; O151 0.70 10.52 18.46; H152 2.65 11.13 18.88; H153 1.45 12.43 18.83; H154 1.46 11.28 20.19; C155 2.48 8.29 17.23; O156 1.70 8.93 16.23; H157 2.42 7.20 17.08; H158 2.09 8.54 18.22; H159 3.53 8.58 17.15"}, "notes_on_the_results": {"doubts": ["Another proposed path, which might be lower, came to nothing in DFT. It reacted in another way first.", "At the saddle none of the step's own bonds is clearly forming or breaking: each is either well beyond a bond's length or little changed by the unstable mode, in which O130 moves most. So it's either a very loose saddle or that of another motion on the way, such as a group's turning. Values that rest on it are this path's, and a better path may lie lower."]}, "run_times": ["search for the step's paths with the learned potential PET-MAD and D3(BJ), 2 runs (159 atoms): 7,359 to 9,986 s each on 16 vCPUs (AMD EPYC).", "first guesses at the step's saddles with the learned potential PET-MAD and D3(BJ), 2 runs (159 atoms): 659 to 799 s each on 16 vCPUs (AMD EPYC, Intel Xeon).", "searches for saddles and their ends with a learned potential, and not DFT, 6 runs (159 atoms): 40 to 517 s each on one shared H100.", "turning groups about their bonds, with no energies, 2 runs: 3 s each on 4 vCPUs (AMD EPYC, Intel Xeon).", "relaxations with a learned potential, and not DFT, 3 runs (153 to 159 atoms): 41 to 68 s each on one shared H100.", "checks of the proposed structures with the learned potential PET-MAD and D3(BJ), 3 runs (159 atoms): 58 to 750 s each on 8 vCPUs (AMD EPYC, Intel Xeon).", "r²SCAN+rVV10 relaxation in our DFT code, with the learned potential PET-MAD choosing the steps, 15 runs (138 to 159 atoms): 72 to 314 s each on 16 vCPUs (AMD EPYC, Intel Xeon).", "r²SCAN+rVV10 single point in our DFT code, with a search for lower electronic states, 19 runs (138 to 159 atoms): 74 to 376 s each on 16 vCPUs (AMD EPYC, AMD EPYC 9755, AMD EPYC 9R45, Intel Xeon).", "r²SCAN+rVV10 relaxation of a molecule in our DFT code, with the learned potential PET-MAD choosing the steps (21 atoms): 25 s on 16 vCPUs (AMD EPYC).", "r²SCAN+rVV10 single point of a molecule in our DFT code, with a search for lower electronic states (21 atoms): 61 s on 16 vCPUs (Intel Xeon).", "r²SCAN+rVV10 search for saddles and their ends in our DFT code, with the learned potential PET-MAD choosing the steps, 2 runs (159 atoms): 2,574 to 5,488 s each on 16 vCPUs (AMD EPYC, Intel Xeon).", "search for the lowest product with the learned potential PET-MAD and D3(BJ) (159 atoms): 960 s on 16 vCPUs (AMD EPYC).", "r²SCAN+rVV10 relaxation of a molecule in our DFT code, with the learned potential PET-MAD choosing the steps, 3 runs (6 atoms): 27 to 36 s each on 8 vCPUs (AMD EPYC, Intel Xeon).", "r²SCAN+rVV10 single point of a molecule in our DFT code, with a search for lower electronic states, 3 runs (6 atoms): 22 to 66 s each on 8 vCPUs (AMD EPYC, Intel Xeon).", "rev-vdW-DF2 single point in our DFT code, with a search for lower electronic states, 2 runs (138 to 153 atoms): 64 to 68 s each on 16 vCPUs (AMD EPYC).", "RPBE single point in our DFT code, with a search for lower electronic states, 2 runs (138 to 153 atoms): 53 to 604 s each on 16 vCPUs (AMD EPYC, Intel Xeon).", "HSE06-D3(BJ) single point in our DFT code, with a search for lower electronic states (153 atoms): 572 s on 16 vCPUs (AMD EPYC).", "ωB97M-V single point in our DFT code, with a search for lower electronic states (153 atoms): 1,328 s on 16 vCPUs (AMD EPYC).", "rev-vdW-DF2 single point of a molecule in our DFT code, with a search for lower electronic states (21 atoms): 173 s on 16 vCPUs (Intel Xeon).", "RPBE single point of a molecule in our DFT code, with a search for lower electronic states (21 atoms): 27 s on 16 vCPUs (Intel Xeon).", "HSE06-D3(BJ) single point of a molecule in our DFT code, with a search for lower electronic states (21 atoms): 75 s on 16 vCPUs (Intel Xeon).", "ωB97M-V single point of a molecule in our DFT code, with a search for lower electronic states (21 atoms): 92 s on 16 vCPUs (AMD EPYC).", "rev-vdW-DF2 single point of a molecule in our DFT code, with a search for lower electronic states (6 atoms): 23 s on 8 vCPUs (Intel Xeon).", "RPBE single point of a molecule in our DFT code, with a search for lower electronic states (6 atoms): 14 s on 8 vCPUs (Intel Xeon).", "HSE06-D3(BJ) single point of a molecule in our DFT code, with a search for lower electronic states (6 atoms): 24 s on 8 vCPUs (Intel Xeon).", "ωB97M-V single point of a molecule in our DFT code, with a search for lower electronic states (6 atoms): 50 s on 8 vCPUs (AMD EPYC).", "HSE06-D3(BJ) single point in our DFT code, with a search for lower electronic states (138 atoms): 20 s on one H200.", "ωB97M-V single point in our DFT code, with a search for lower electronic states (138 atoms): 40 s on one H200.", "rev-vdW-DF2 single points on 4 structures in our DFT code, with a search for lower electronic states (159 atoms): 295 s on 16 vCPUs (AMD EPYC).", "RPBE single points on 4 structures in our DFT code, with a search for lower electronic states (159 atoms): 227 s on 16 vCPUs (AMD EPYC).", "HSE06-D3(BJ) single points on 4 structures in our DFT code, with a search for lower electronic states (159 atoms): 1,772 s on 16 vCPUs (AMD EPYC).", "ωB97M-V single points on 4 structures in our DFT code, with a search for lower electronic states (159 atoms): 8,090 s on 16 vCPUs (Intel Xeon).", "r²SCAN+rVV10 force constants by finite differences in our DFT code, 10 runs (21 to 159 atoms): 397 to 1,448 s each on 16 vCPUs (AMD EPYC, Intel Xeon, Intel Xeon 6975P-C).", "r²SCAN+rVV10 force constants by finite differences in our DFT code (6 atoms): 142 s on 8 vCPUs (Intel Xeon).", "rev-vdW-DF2 single points on 3 structures in our DFT code, with a search for lower electronic states (159 atoms): 685 s on 16 vCPUs (Intel Xeon).", "RPBE single points on 3 structures in our DFT code, with a search for lower electronic states (159 atoms): 232 s on 16 vCPUs (Intel Xeon).", "HSE06-D3(BJ) single points on 3 structures in our DFT code, with a search for lower electronic states (159 atoms): 58 s on one H100.", "ωB97M-V single points on 3 structures in our DFT code, with a search for lower electronic states (159 atoms): 121 s on one H100."]}